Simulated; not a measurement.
{"formula": "Yb3BiRu4O14", "space_group": "R-3m", "property": "magnetic ground state among collinear orders", "method": {"name": "r²SCAN", "program": "dft", "known_error": "On compounds of Ce, Yb and the actinides in our tests, it told rightly whether a magnet has a net moment or is an antiferromagnet in 29 of 41, and gave moments to 30 of 43 that have no magnetic order. Its competing phases and elements may have used any of our builds. Put on one zero, their energies agreed within 0.13 meV per atom in nine of ten, but about one magnetic run in fifty ended in another state."}, "notes": ["The moments are spins alone, and a site's is that within a sphere whose radius is about 0.4 of its atom's shortest bond. That holds only a third to three quarters of a 4d or 5d ion's spin.", "A label such as Ru1 counts that element's sites, in the structure's order.", "The values with spin–orbit coupling rest on a further run, with no atom moved and the spins started along c. All the others leave it out.", "r²SCAN binds trivalent Yb too weakly, by about 0.6 eV for each Yb atom beyond its usual error, and divalent YbCl₂ by 0.4, in our tests against measurement. It also puts Yb's filled 4f levels too high, which narrows the gap of a compound of divalent Yb or closes it.", "The magnetic orders were compared without spin–orbit coupling, which is strong on Ru, and can change which is lowest.", "r²SCAN can give a metal moments that are too large, or that the real one lacks, and can choose the wrong order."], "caution": "Some of these results are doubtful; see the notes after them.", "structure": {"cell": {"a": 7.204, "c": 17.48}, "sites": [["Yb", "9d", 0.5, 0, 0.5], ["Bi", "3a", 0, 0, 0], ["Ru", "3b", 0, 0, 0.5], ["Ru", "9e", 0.5, 0, 0], ["O", "6c", 0, 0, 0.1297], ["O", "18h", 0.1375, 0.8625, 0.6943], ["O", "18h", 0.1398, 0.8602, 0.4447]], "relaxed_in": "r²SCAN", "starting_structure": "a guess, made by putting other elements into another crystal's structure, and relaxing or resizing it with learned potentials"}, "values": {"magnetic_order": "ferrimagnetic", "kind_of_order_is_decided_in_this_method": false, "net_moment_μB_per_formula_unit": 0.65, "magnetisation_T": 0.029, "site_moments_μB": {"Yb": [0.77, -0.77], "Ru1": 1.17, "Ru2": [1.18, -1.18], "O2": [0.01, -0.12], "O3": [0.11, -0.03]}, "spin_polarisation_at_fermi_level_percent": -17, "with_spin_orbit": {"sizes_of_spin_moments_μB": {"Yb": 0.69, "Ru": 1.17}, "net_spin_moment_μB_per_formula_unit": 0.55}, "without_it_on_the_same_k_points": {"sizes_of_spin_moments_μB": {"Yb": 0.77, "Ru": 1.18}, "net_spin_moment_μB_per_formula_unit": 0.6}, "list_of_orders": [{"order": "the ground state's order (spins opposed in 2/3 of the Ru1–Ru2 pairs at 3.58 Å, 2/3 of the Ru2–Ru2 pairs at 3.61 Å, 2/3 of the Yb–Yb pairs at 3.61 Å, 1/3 of the Ru2–Yb pairs at 3.58 Å and 1/3 of the Ru1–Yb pairs at 3.61 Å)", "energy_meV_per_magnetic_atom": -33}, {"order": "spins opposed in 2/3 of the Ru1–Ru2 pairs at 3.58 Å, 2/3 of the Ru2–Ru2 pairs at 3.61 Å, none of the Yb–Yb pairs at 3.61 Å, 1/3 of the Ru2–Yb pairs at 3.58 Å and all of the Ru1–Yb pairs at 3.61 Å", "energy_meV_per_magnetic_atom": -32}, {"order": "spins opposed in 2/3 of the Ru1–Ru2 pairs at 3.58 Å, 2/3 of the Ru2–Ru2 pairs at 3.61 Å, none of the Yb–Yb pairs at 3.61 Å, 2/3 of the Ru2–Yb pairs at 3.58 Å and none of the Ru1–Yb pairs at 3.61 Å", "energy_meV_per_magnetic_atom": -32}, {"order": "spins opposed in all of the Ru1–Ru2 pairs at 3.58 Å, none of the Ru2–Ru2 pairs at 3.61 Å, none of the Yb–Yb pairs at 3.61 Å, none of the Ru2–Yb pairs at 3.58 Å and all of the Ru1–Yb pairs at 3.61 Å", "energy_meV_per_magnetic_atom": -27}, {"order": "parallel spins", "energy_meV_per_magnetic_atom": 0}, {"order": "Ru opposed to Yb (spins opposed in none of the Ru1–Ru2 pairs at 3.58 Å, none of the Ru2–Ru2 pairs at 3.61 Å, none of the Yb–Yb pairs at 3.61 Å, all of the Ru2–Yb pairs at 3.58 Å and all of the Ru1–Yb pairs at 3.61 Å)", "energy_meV_per_magnetic_atom": 9.6}]}, "ground_state": {"method": "r²SCAN", "program": "dft", "energy_above_hull_meV_per_atom": 3}, "notes_on_the_results": {"notes": ["By their coarse meshes of k-points, the list's energies can be several meV off.", "The polarisation is averaged over about 0.1 eV, and is negative since it favours the minority spin.", "The magnetic order is undecided, since the lowest states are too close to rank with confidence. One of them has a net moment of 2.6 μB per formula unit, and the values are for another. Ru spins are opposed in 2/3 of the Ru1–Ru2 pairs at 3.58 Å and in 2/3 of the Ru2–Ru2 pairs at 3.60 Å. Yb spins are opposed in 2/3 of the Yb–Yb pairs at 3.60 Å.", "This is the lowest state found from 29 collinear starts. The list's distances and energies, per Yb or Ru atom, are from rougher runs with fewer k-points, on the structure relaxed from parallel spins. With the two compared states relaxed and with the full k-points, this state lies 34 meV per Yb or Ru atom below parallel spins. The list leaves out further states, from −32 up.", "In its magnetic order, a distortion shifts atoms by up to 0.03 Å, which is averaged out in the structure that is given. Before that averaging, Yb has 8 O (2 at 2.18 and 6 at 2.44 to 2.48 Å); Ru2 has 6 O (2 at 1.97, 2 at 1.98 and 2 at 1.99 Å).", "With an open 4f shell on Yb, the crystal may really have a gap: in our tests r²SCAN left none in NaYbS₂, to which HSE06 gave 2.2 eV."]}}